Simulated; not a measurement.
{"property": "formation energy and charge levels of a defect in a 2D semiconductor or insulator", "host": "monolayer InSe (GaSe type)", "formula": "InSe", "defect": "Ga on a site of Se", "symbol": "Ga_Se", "series": ["Atoms on a site of Se, in monolayer InSe, with what is put in changing", "Monolayers with Ga on the site of an anion, with the host changing"], "method": "Plane-wave PAW DFT in our DFT code, on a free-standing monolayer that repeats only in its plane, with no symmetry and no vibrations. r²SCAN+rVV10 made 85 rough relaxations in a cell of 36 sites at one k-point, from different sites, remade bonds, random moves and net spins, and from the lowest neutral shapes among 120 relaxations in a learned potential. The search had no starts from the learned potential PET-MAD. In 3,051 other cases its starts gave a neutral form over 0.1 eV (4% of a typical gap) below the other first starts' in 1.0%, and such a form of another defect in 2.4%. That test covered only neutral states. r²SCAN+rVV10 relaxed the lowest few at each charge in the main cell of 144 sites at Γ, and HSE06, which has no dispersion here, relaxed the lowest few of those, and each charge's shape at the next. r²SCAN+rVV10 also tried HSE06's lowest. rev-vdW-DF2 relaxed only r²SCAN+rVV10's lowest, or failing that HSE06's. Each of these three functionals has its own lattice, which is held. Forces were brought under 0.025 eV/Å. The charges from −2 to +2 were tried. The screened hybrid is a single point on HSE06's structure. It is r²SCAN with a share of exact exchange that follows the sheet's calculated screening, from 14% at short range to 100% at long range. Spin–orbit coupling is only in the values that name it, which are single points with any moment along the normal. Each listed charge's lowest state in the main cell was tested by our DFT code's search for lower electronic states. A charged cell is corrected to a lone defect by our own form of the dielectric-slab correction (after Komsa and others, Phys. Rev. X 4, 031044), with r²SCAN+rVV10's static polarisabilities and the far atoms' potentials.", "lab_check_and_known_error": "This kind missed its lab check for levels, sites and ionisation energies, and passed it for the type of doping. The levels were measured by tunnelling in Mo and W dichalcogenides on substrates, while these sheets are free, and are themselves uncertain by 0.1 to 0.35 eV. With spin–orbit shifts added, HSE06's one-electron levels missed 21 measured depths by 0.30 eV on average (14% of the gap, against a mark of 10%), mostly by being shallower, and ordered 87% of clearly different pairs rightly. Its charge transition levels missed 12 by 0.29 eV (15%), the screened hybrid's by 0.27 (14%), and both ordered only 55% rightly. HSE06 had the measured type of doping in 24 of 26 cases, and the site, shape or spin in 10 of 14, some of them measured on thicker crystals, and two hosts' ionisation energies missed by 3% on average. Before doubtful measurements were set aside those were 25 of 29, 10 of 15 and, for three hosts, 6%. No formation energy was checked against a measurement. In r²SCAN+rVV10, and mostly in Mo and W dichalcogenides, a cell about twice as large moved formation energies and levels by 0.02 eV on average (under 1% of the mean energy or gap), though a shallow carrier's can move by 0.2. In that functional VASP repeated 49 formation energies to 0.02 eV on average (0.7% of their mean size), and 99 levels to under 0.01 eV (0.3% of the gap). In 59 cases from across this kind, a search with three times the starts found an HSE06 state that was over 0.1 eV lower (4% of a typical gap) at 10 of 195 charges, by up to 0.85 eV, though at none in a Mo or W dichalcogenide.", "definitions": "A defect counts as named while its guests stay near their sites and no other atom leaves its own by most of a bond. Other defects of the same atoms, such as swaps, weren't searched in full. Charge transition levels are thermodynamic, between the lowest shapes and spins found at each charge, and include the weakly screened energy of charging a sheet in vacuum. Of the band gaps, only the screened hybrid's and G₀W₀'s have that energy too, so a level just beyond another method's edge (a negative depth) can be inside a free sheet's gap. The screened hybrid's depths can be a few tenths of an eV too large, as its gap is mostly wider than G₀W₀'s and lacks spin–orbit coupling. A substrate or a dielectric would narrow the gap, and make donors and acceptors shallower. A carrier spreads over the cell if its mean weight on the outer half of the atoms is over 60% of that on all. A charge that is only such a carrier isn't counted, and a method that doesn't hold a charge has no value for its levels. A defect that is positive at mid-gap acts as a donor, and one that is negative as an acceptor, while a neutral one may still be a deep trap. There two charges are given where a level lies within 0.1 eV, and a neutral defect's spread carrier counts as given up. The screening length is 2π times the in-plane polarisability. One-electron levels are Kohn–Sham eigenvalues above that method's valence band, aligned by the far atoms with no charge correction. They're among the ten bands on either side of the last filled one, less those that spread over the cell. Without spin or spin–orbit coupling each holds two electrons. HSE06's solid reservoirs have r²SCAN+rVV10's cells, which are scaled to its own minimum unless they hold layers, chains or molecules. In a limit that is rich in one of the host's elements, the monolayer sets the other's, and no further compound is considered. A method in which the monolayer is unstable against its elements has no such limits. Heights count from the bent sheet, and nearest atoms are in Å from the defect's middle, with z along the normal. Moments are Hirshfeld's. A small v is a vacancy.", "notes": ["In r²SCAN+rVV10 the level to the charge -2 lies well inside the conduction band, and isn't listed.", "In the screened hybrid the charge +2 isn't listed as stable, since it's the lowest only at Fermi levels where the perfect sheet itself traps carriers, or within 0.05 eV of those."], "host_values": {"lattice_constants_Å": {"HSE06": [4.039], "r²SCAN+rVV10": [4.007], "rev-vdW-DF2": [4.049]}, "bonds_in_HSE06_Å": {"In–Se": [2.65], "In–In": [2.8]}, "band_gap_eV": {"HSE06": 2.27, "screened hybrid": 3.18, "r²SCAN+rVV10": 2.07, "rev-vdW-DF2": 1.46, "r²SCAN+rVV10 with spin–orbit coupling": 2.05, "G₀W₀ from r²SCAN, on HSE06's structure": 3.02}, "valence_band_from_the_vacuum_eV": {"HSE06": -6.43, "screened hybrid": -6.95, "r²SCAN+rVV10": -6.27, "rev-vdW-DF2": -6.16, "r²SCAN+rVV10 with spin–orbit coupling": -6.24}, "static_screening_length_in_r²SCAN+rVV10_Å": 40.1, "carriers_trapped_by_the_perfect_sheet": {"about": "In the same cells and methods, the sheet with no defect was searched for a pair of holes or of electrons that traps itself, from joined atoms and broken bonds, and in HSE06 for a single carrier, from a few distortions. A positive depth means that they are lower trapped than in the band, and a negative one that the state is metastable. No barrier to trapping was calculated, and none of this was checked against a measurement.", "states": [{"carriers": "a hole", "structure_in_HSE06": "No bond is made or broken. The largest moment is 0.09 μB, on Se.", "transition": "(+1/0)", "above_the_valence_band_eV": {"HSE06": -0.24, "screened hybrid": 0.2}}, {"carriers": "two holes", "structure_in_HSE06": "One In lies 1.09 Å outwards from a site of In, with 3 Se at 2.52 Å. One In lies 1.09 Å outwards from a site of In, with 3 Se at 2.52 Å. Those two sites are 2.80 Å apart, one above the other.", "transition": "(+2/0)", "above_the_valence_band_eV": {"HSE06": -0.41, "screened hybrid": -0.05, "r²SCAN+rVV10": -0.74}}]}, "formation_energy_eV_per_formula_unit": {"HSE06": -1.29, "r²SCAN+rVV10": -1.2, "rev-vdW-DF2": -0.89}}, "formation_energy_when_neutral_eV": {"from solid Ga (Cmce) and solid Se (P3_121)": {"HSE06": 3.19, "r²SCAN+rVV10": 3.27, "rev-vdW-DF2": 2.77}, "on the two limits": "They are lower bounds, since a guest's own compounds with the host's elements may form first, which can raise them by several eV.", "In-rich, with Ga from solid Ga (Cmce)": {"HSE06": 1.9, "r²SCAN+rVV10": 2.07, "rev-vdW-DF2": 1.88}, "Se-rich, with Ga from solid Ga (Cmce)": {"HSE06": 3.19, "r²SCAN+rVV10": 3.27, "rev-vdW-DF2": 2.77}}, "charge_with_the_Fermi_level_at_mid_gap": {"HSE06": "0", "screened hybrid": "0", "r²SCAN+rVV10": "0", "rev-vdW-DF2": "0"}, "charges_stable_within_the_gap": {"HSE06": [1, 0, -1], "screened hybrid": [1, 0, -1]}, "charge_transition_levels": [{"transition": "(+2/+1)", "caution": "Some of these results are doubtful; see the notes after them.", "from_the_vacuum_eV": {"HSE06": -6.6, "screened hybrid": -6.74, "r²SCAN+rVV10": -6.63, "rev-vdW-DF2": -6.57, "r²SCAN+rVV10 with spin–orbit coupling": -6.63}, "above_the_valence_band_eV": {"HSE06": -0.16, "screened hybrid": 0.2, "r²SCAN+rVV10": -0.37, "rev-vdW-DF2": -0.41, "r²SCAN+rVV10 with spin–orbit coupling": -0.39}, "below_the_conduction_band_eV": {"HSE06": 2.43, "screened hybrid": 2.97, "r²SCAN+rVV10": 2.44, "rev-vdW-DF2": 1.87, "r²SCAN+rVV10 with spin–orbit coupling": 2.43}, "notes_on_the_results": {"caution": ["In HSE06 and the screened hybrid the perfect sheet's own level for trapped holes is deeper than this one or within 0.2 eV of it, so in this step the defect holds them little better, if at all. At the charge +2 the same atoms were 0.4 eV lower as another defect, in r²SCAN+rVV10's rough search, though against the neutral state the counted one then gained most of that in the main cell."]}}, {"transition": "(+1/0)", "from_the_vacuum_eV": {"HSE06": -5.67, "screened hybrid": -5.75, "r²SCAN+rVV10": -5.68, "rev-vdW-DF2": -5.76, "r²SCAN+rVV10 with spin–orbit coupling": -5.67}, "above_the_valence_band_eV": {"HSE06": 0.76, "screened hybrid": 1.2, "r²SCAN+rVV10": 0.59, "rev-vdW-DF2": 0.39, "r²SCAN+rVV10 with spin–orbit coupling": 0.57}, "below_the_conduction_band_eV": {"HSE06": 1.51, "screened hybrid": 1.98, "r²SCAN+rVV10": 1.48, "rev-vdW-DF2": 1.07, "r²SCAN+rVV10 with spin–orbit coupling": 1.48}}, {"transition": "(0/-1)", "from_the_vacuum_eV": {"HSE06": -4.9, "screened hybrid": -4.95, "r²SCAN+rVV10": -4.89, "rev-vdW-DF2": -5.0, "r²SCAN+rVV10 with spin–orbit coupling": -4.88}, "above_the_valence_band_eV": {"HSE06": 1.53, "screened hybrid": 1.99, "r²SCAN+rVV10": 1.38, "rev-vdW-DF2": 1.16, "r²SCAN+rVV10 with spin–orbit coupling": 1.36}, "below_the_conduction_band_eV": {"HSE06": 0.73, "screened hybrid": 1.19, "r²SCAN+rVV10": 0.69, "rev-vdW-DF2": 0.3, "r²SCAN+rVV10 with spin–orbit coupling": 0.69}}], "agreement_of_the_methods": "HSE06, r²SCAN+rVV10 and rev-vdW-DF2 agree on the sign of the formation energy from the elements, and span 0.50 eV, or 15% of the largest. HSE06, screened hybrid, r²SCAN+rVV10 and rev-vdW-DF2 agree on its charge at mid-gap. From the vacuum, the 4 functionals' (+2/+1) levels span 0.17 eV, or 7% of HSE06's gap. From the vacuum, the 4 functionals' (+1/0) levels span 0.09 eV, or 4% of HSE06's gap. From the vacuum, the 4 functionals' (0/-1) levels span 0.11 eV, or 5% of HSE06's gap.", "states": [{"charge": 2, "method": "HSE06", "net_spin_μB": 1, "structure": "One Ga lies 2.11 Å inwards from a site of Se, with 1 Se at 2.53 Å and 3 In at 2.77 (×2) and 2.84 Å.", "largest_moments_μB": ["Ga 0.21", "In 0.15", "In 0.15", "In 0.09", "In 0.08", "Se 0.06", "Se 0.06"], "Bader_charges_e": ["Ga +0.19"], "one_electron_levels_in_the_gap_eV": {"HSE06": ["0.38: up, filled, 49% on In, 31% on Se, 19% on Ga", "1.10: up, empty, 52% on In, 29% on Se, 20% on Ga", "2.12: up, empty, 54% on Se, 45% on In", "1.12: down, empty, 51% on In, 29% on Se, 20% on Ga", "1.18: down, empty, 52% on In, 28% on Se, 20% on Ga"], "r²SCAN+rVV10 with spin–orbit coupling": ["0.29: filled", "0.74: empty", "0.79 (×2): empty", "1.89 (×2): empty"]}, "charge_correction_eV": 2.72, "nearest_atoms": ["Ga 0.01 0.00 0.56", "Se 0.10 -0.05 -1.97", "In 2.27 1.42 1.29", "In -0.10 -2.68 1.30", "In -2.34 1.34 1.42", "In -2.17 1.25 -1.50", "In 0.00 -2.78 -1.54", "In 2.44 1.40 -1.54", "Se 1.99 -3.48 2.62", "Se 4.02 0.02 2.62", "Se -2.02 3.54 2.71", "Se -4.09 -0.03 2.72"], "next_states_found": [{"higher_by_eV": {"HSE06": 0.43}, "net_spin_μB": 1, "structure": "One Ga lies 2.17 Å inwards and 0.37 Å sideways from a site of Se, with 5 In at 2.64, 2.70 (×2), 2.72 and 3.13 Å. Of the host's atoms, these have drawn apart: In–In from 2.80 to 3.92 Å. The sheet bends by 0.3 Å across the cell."}]}, {"charge": 1, "method": "HSE06", "net_spin_μB": 2, "structure": "One Ga lies 1.84 Å inwards from a site of Se, with 1 Se at 2.57 Å and 3 In at 2.71 Å.", "largest_moments_μB": ["Ga 0.42", "In 0.21", "In 0.21", "In 0.21", "In 0.11", "In 0.10", "In 0.10"], "Bader_charges_e": ["Ga +0.14"], "one_electron_levels_in_the_gap_eV": {"HSE06": ["0.48 (×2): up, filled, 49% on In, 31% on Se, 20% on Ga", "1.35 (×2): down, empty, 51% on In, 28% on Se, 20% on Ga"], "r²SCAN+rVV10 with spin–orbit coupling": ["0.43 (×2): filled", "1.02 (×2): empty"]}, "charge_correction_eV": 0.69, "nearest_atoms": ["Ga 0.00 0.00 0.91", "Se 0.00 0.00 -1.67", "In 0.00 -2.66 1.44", "In -2.30 1.33 1.44", "In 2.31 1.33 1.44", "In -2.36 1.36 -1.39", "In 0.00 -2.72 -1.39", "In 2.36 1.36 -1.39"], "next_states_found": [{"higher_by_eV": {"HSE06": 0.11}, "net_spin_μB": 0, "structure": "One Ga lies 1.86 Å inwards from a site of Se, with 1 Se at 2.57 Å and 3 In at 2.71 (×2) and 2.72 Å. Its moments are opposed (a broken-symmetry state), so this isn't a true gap between multiplets."}, {"higher_by_eV": {"HSE06": 0.22}, "net_spin_μB": 0, "structure": "One Ga lies 1.94 Å inwards and 0.41 Å sideways from a site of Se, with 4 In at 2.60, 2.68, 2.70 and 2.74 Å. Of the host's atoms, these have drawn apart: In–In from 2.80 to 3.80 Å. The sheet bends by 0.3 Å across the cell."}]}, {"charge": 0, "method": "HSE06", "net_spin_μB": 1, "structure": "One Se lies 1.15 Å inwards and 0.10 Å sideways from a site of Se, with 1 Ga at 2.60 Å and 3 In at 2.68 and 2.80 (×2) Å. One Ga lies 1.55 Å inwards from a site of Se, with 1 Se at 2.60 Å and 3 In at 2.61 (×2) and 2.69 Å. Those two sites are 5.30 Å apart, one above the other.", "largest_moments_μB": ["In 0.22", "Ga 0.21", "In 0.12", "Se 0.06", "Se 0.06", "In 0.06"], "Bader_charges_e": ["Se -0.91", "Ga +0.12"], "one_electron_levels_in_the_gap_eV": {"HSE06": ["0.72 (×2): up, filled, 50% on In, 30% on Se, 19% on Ga", "0.82: down, filled, 51% on In, 30% on Se, 19% on Ga", "1.51: down, empty, 51% on In, 29% on Se, 20% on Ga"], "r²SCAN+rVV10 with spin–orbit coupling": ["0.64: filled", "0.69: filled", "0.77: filled", "1.16: empty"]}, "nearest_atoms": ["Se 0.05 -0.02 -1.42", "Ga -0.01 0.00 1.18", "In 2.16 1.40 1.56", "In -0.14 -2.58 1.55", "In -2.27 1.31 -1.26", "In -2.32 1.32 1.58", "In -0.04 -2.81 -1.26", "In 2.44 1.45 -1.25", "Se -2.03 3.54 -2.62", "Se -4.09 -0.01 -2.62"], "next_states_found": [{"higher_by_eV": {"HSE06": 0.1}, "net_spin_μB": 1, "structure": "One Ga lies 0.64 Å inwards and 0.09 Å sideways from a site of Se, with 3 In at 2.57, 2.64 and 2.67 Å."}]}, {"charge": -1, "method": "HSE06", "net_spin_μB": 0, "structure": "One Se lies 1.35 Å inwards from a site of Se, with 1 Ga at 2.62 Å and 3 In at 2.79 Å. One Ga lies 1.32 Å inwards from a site of Se, with 3 In at 2.57 Å and 1 Se at 2.62 Å. Those two sites are 5.30 Å apart, one above the other. The sheet bends by 0.2 Å across the cell.", "Bader_charges_e": ["Se -0.92", "Ga +0.11"], "one_electron_levels_in_the_gap_eV": {"HSE06": ["0.04: filled, 65% on Se, 34% on In", "0.95 (×2): filled, 51% on In, 30% on Se, 19% on Ga"], "r²SCAN+rVV10 with spin–orbit coupling": ["0.07 (×2): filled", "0.92 (×4): filled"]}, "charge_correction_eV": 0.65, "nearest_atoms": ["Se 0.00 0.00 -1.14", "Ga 0.00 0.00 1.48", "In 0.00 -2.56 1.73", "In -2.22 1.28 1.73", "In 2.22 1.28 1.73", "In 0.00 -2.79 -1.10", "In -2.41 1.39 -1.10", "In 2.41 1.39 -1.09", "Se 2.05 -3.50 -2.67", "Se 4.06 -0.03 -2.67", "Se 2.01 3.53 -2.67", "Se -2.05 -3.50 -2.67", "Se -2.01 3.53 -2.67", "Se -4.06 -0.03 -2.67"], "next_states_found": [{"higher_by_eV": {"HSE06": 0.01}, "net_spin_μB": 0, "structure": "One Ga lies 0.50 Å inwards from a site of Se, with 3 In at 2.56 Å. The sheet bends by 0.2 Å across the cell."}]}], "lowest_neutral_shapes_of_the_search": [{"method": "r²SCAN+rVV10, roughly, in the small cell", "above_the_lowest_eV": 0.0, "net_spin_μB": 1, "structure": "One Ga lies 0.60 Å inwards and 0.07 Å sideways from a site of Se, with 3 In at 2.53 and 2.62 (×2) Å."}, {"method": "r²SCAN+rVV10, roughly, in the small cell", "above_the_lowest_eV": 0.06, "net_spin_μB": 1, "structure": "One Ga lies 1.75 Å inwards from a site of Se, with 3 In at 2.57 and 2.62 (×2) Å and 1 Se at 2.61 Å."}, {"method": "r²SCAN+rVV10, roughly, in the small cell", "above_the_lowest_eV": 0.24, "net_spin_μB": 1, "structure": "One In lies 1.12 Å outwards and 0.28 Å sideways from a site of In, with 1 Ga at 2.52 Å and 2 Se at 2.58 and 2.64 Å. From it, that site's other neighbours are 1 In at 3.73 Å. One Ga lies 1.46 Å inwards and 0.43 Å sideways from a site of Se, with 4 In at 2.52, 2.60, 2.66 and 2.73 Å. Those two sites are 2.64 Å apart."}, {"method": "r²SCAN+rVV10, roughly, in the small cell", "above_the_lowest_eV": 0.32, "net_spin_μB": 1, "structure": "One Ga lies 0.67 Å outwards and 0.45 Å sideways from a site of Se, with 3 In at 2.74, 3.02 and 3.07 Å. Of the host's atoms, these have drawn together: In–In from 4.01 to 3.17 Å."}], "run_times": ["r²SCAN+rVV10 single point in our DFT code (36 atoms): 12 s on 4 vCPUs (AMD EPYC).", "r²SCAN+rVV10 rough relaxations of the search, up to eight in turn, in our DFT code, 17 runs (36 atoms): 40 to 1,689 s each on 4 vCPUs (AMD EPYC 9755).", "relaxations with a learned potential, and not DFT (36 atoms): 5 s on one shared H100.", "r²SCAN+rVV10 single point in our DFT code, 6 runs (144 atoms): 79 to 344 s each on 16 vCPUs (AMD EPYC, AMD EPYC 9755).", "r²SCAN+rVV10 relaxation in our DFT code, 15 runs (144 atoms): 287 to 814 s each on 16 vCPUs (AMD EPYC 9755, Intel Xeon 6975P-C).", "HSE06 single point in our DFT code (144 atoms): 15 s on one H200.", "HSE06 relaxation in our DFT code, 16 runs (144 atoms): 16 to 38 s each on one H100.", "HSE06 search for a lower electronic state in our DFT code, 5 runs (144 atoms): 47 to 60 s each on one H100.", "r²SCAN+rVV10 search for a lower electronic state in our DFT code, 5 runs (144 atoms): 776 to 2,489 s each on 16 vCPUs (AMD EPYC 9755).", "screened hybrid single point in our DFT code (144 atoms): 53 s on one H200.", "screened hybrid single point with a search for a lower electronic state in our DFT code, 4 runs (144 atoms): 82 to 184 s each on one H100.", "rev-vdW-DF2 single point in our DFT code (144 atoms): 48 s on 16 vCPUs (AMD EPYC).", "rev-vdW-DF2 relaxation with a search for a lower electronic state in our DFT code, 4 runs (144 atoms): 267 to 742 s each on 16 vCPUs (AMD EPYC 9755).", "r²SCAN+rVV10 spin–orbit single point in our DFT code (144 atoms): 18 s on one H200.", "r²SCAN+rVV10 spin–orbit single point with a search for a lower electronic state in our DFT code, 4 runs (144 atoms): 19 to 64 s each on one H100.", "r²SCAN+rVV10 search for a lower electronic state in our DFT code, in which at least one calculation stopped for want of memory, 2 runs (144 atoms): 323 to 378 s each on 16 vCPUs (AMD EPYC 9755).", "r²SCAN+rVV10 search for a lower electronic state in our DFT code, 2 runs (144 atoms): 19 to 20 s each on one H100."]}